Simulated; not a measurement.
{"formula": "ScZn2Sn2", "space_group": "Cmcm", "property": "optical response and colour of a metal", "method": {"name": "r²SCAN", "program": "dft", "known_error": "In our tests on 21 metals, its reflectance near 633 nm missed the measured one by 4 percentage points in the median, but by 19 to 28 in copper, TiN and AuAl₂, and in an earlier test by 38 in VN."}, "notes": ["The spectrum is that of independent particles, without local fields or spin–orbit coupling. The free electrons' damping isn't calculated, but taken as 0.1 eV. The transitions between bands are smeared by 0.1 eV, and their lifetimes, which would smooth peaks and dips, are left out.", "A reflectance is a flat surface's at normal incidence, and the colour is that of its mirror reflection in daylight. They and ε are means over polarisations. The film is free-standing and has that mean ε, and the sunlight is AM1.5G. The sphere is far smaller than the wavelength, and a value for a range is a mean over photon energy. The dip is the lowest clear local minimum from 390 to 750 nm, and its place is only rough.", "The lowest plasmon is taken as the first energy at which ε₁ rises through zero with an ε₂ under 2, or under 5 if that zero is sharp. The strongest peak of energy loss can lie far higher. Over 8 eV ε₁ often grazes zero, so the plasmon can be many eV wide, and another zero could have counted. Its energy hasn't been tested against measurement.", "The remaining notes are on the crystal's structure and ground state.", "r²SCAN puts grey tin, the reference for Sn, about 0.1 eV per atom too far below white tin, the metal (against the real difference in Mehl et al., arXiv:2010.07168). So a metal's formation energy can be about 0.1 eV too high for each Sn atom, as our fit to measured intermetallics also finds, with a wide scatter. That changes its energy above the hull only where elemental Sn is a competing phase."], "values": {"unscreened_plasma_energy_of_free_electrons_eV": 4.69, "least_unscreened_plasma_energy_over_polarisations_eV": 3.6, "polarisation_of_plasmon_and_onset": "along a", "lowest_plasmon_eV": 13.81, "interband_onset_eV": null, "reflectance_percent": {"450 nm": 67, "550 nm": 64, "633 nm": 63, "650 nm": 62}, "permittivity_at_633_nm": {"ε1": -2.4, "ε2": 33}, "dip_in_reflectance": {"wavelength_nm": 680, "reflectance_percent": 62}, "interband_ε2": {"0.5 eV": 87, "0.75 eV": 60, "1 eV": 50, "1.25 eV": 44, "1.5 eV": 38, "2 eV": 33, "3 eV": 19, "5 eV": 6.8}, "plasmonic_quality_−ε1/ε2_at_633_nm": 0.07, "colour_CIELAB": {"L*": 84, "a*": 0, "b*": -2, "C*": 2}, "sunlight_absorbed_by_an_opaque_piece_percent": 33, "daylight_through_a_10_nm_film_percent": 13, "width_of_hyperbolic_range_eV": 0.0, "absorption_of_a_small_sphere_in_water_um2_per_um3": {"400 to 700 nm": 9.4, "700 to 1350 nm": 3.6}, "mean_interband_ε2_from_800_to_2500_nm": 52}, "structure": {"cell": {"a": 4.212, "b": 22.106, "c": 4.224}, "sites": [["Sc", "4c", 0, 0.1426, 0.25], ["Zn", "4c", 0, 0.5383, 0.25], ["Zn", "4c", 0, 0.9656, 0.25], ["Sn", "4c", 0, 0.379, 0.25], ["Sn", "4c", 0, 0.7499, 0.25]], "relaxed_in": "r²SCAN", "starting_structure": "a calculated one from the Alexandria database"}, "ground_state": {"method": "r²SCAN", "program": "dft", "energy_above_hull_meV_per_atom": 39, "magnetic_order": "none"}, "notes_on_the_results": {"notes": ["The free electrons' plasma energy is 4.69 eV (5.3 along a, 3.6 along b and 5.0 along c). The plasmon is given for light polarised along a, where the crystal conducts best. That polarisation's ε₁ first rises through zero at 1.73 eV, but with an ε₂ of 27 that is too damped to count as a plasmon. The lowest zero that is sharp, or has little loss, is the plasmon at 13.81 eV.", "For light polarised along a, the ε₂ of the transitions between bands is already over 1 at 0.3 eV, the lowest energy that is looked at, so no onset is given. A clear window, in which it stays under 1 just above the plasmon, is looked for only where the plasmon lies under 5 eV.", "At 633 nm, by axis, ε is 0.73 + 30i along a, −8.0 + 38i along b and 0.04 + 32i along c. Depending on the polarisation, it reflects 60% along a, 67% along b and 61% along c, a contrast of 7 points.", "The absorption of a small sphere of it in water has no strong, clear peak between 0.5 and 5 eV, but rises to 55 μm² per μm³ by 5 eV. The sphere's plasmon needs ε₁ near −3.5 and a small ε₂.", "From 0.60 eV to 1.27 eV, ε₁ is negative for one polarisation and positive for another, and that is the widest of several such stretches. But to count as hyperbolic it has to be larger in size than ε₂ in both, and no such range is 0.05 eV wide. Within that stretch it comes nearest at 0.92 eV, where ε is −28 + 47i along a, 18 + 62i along b and −18 + 51i along c."]}, "run_times": {"this_property": ["r²SCAN single point with independent-particle optics (10 atoms, 280 k-points, 131 bands, k·p interpolation between the k-points): 2.5 min on 4 vCPUs (AMD EPYC)."]}}